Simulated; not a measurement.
{"subject": "Diffusion of one Au adatom on Ta(110) under 1.5% of biaxial compression", "series": ["Adatoms on Ta(110) under 1.5% of biaxial compression, in which the adatom changes", "Au adatoms on Ta(110), under strain, in which the biaxial strain changes"], "substrate": "The cell has Ta₆₄ and one adatom, in 11.24 × 11.24 Å at 109°, and is 22.5 Å high. It was cut from the bcc crystal (a = 3.294 Å in r²SCAN+rVV10), with close-packed rows along x, and its lowest 32 atoms are held. The clean slab was relaxed in each semilocal method, also from one random shake, which found nothing lower by over 0.02 eV. No other reconstruction was tried, whatever the real face does.", "method": {"r²SCAN+rVV10": "Plane-wave PAW in the DFT code, with a cutoff of 450 eV (the middle of a smooth one), 3 × 3 k-points centred on Γ, Gaussian smearing of 0.15 eV extrapolated to zero, and a dipole correction. Sites and saddles were run without spin, unless a test of each found a lower magnetic state. Each site and saddle is converged to 0.03 eV/Å on DFT's own forces, and each saddle's DFT curvature along its path is negative or nearly zero, unless a doubt says otherwise. Forces had an SCF tolerance of 1e-6 eV an atom, which is looser than the default. Each energy had the default, and the program's search for lower electronic states.", "PBEsol": "Converged in the same way at its own lattice constant (-0.4%), with a cutoff of 420 eV. Its points began at r²SCAN+rVV10's, and it had no search of its own for other sites or paths.", "RPBE": "Converged in the same way at its own lattice constant (+1.4%), with a cutoff of 420 eV. Its points began at r²SCAN+rVV10's, and it had no search of its own for other sites or paths.", "search": "The learned potential PET-MAD-S v1.6.0 and then PET-OMAD-S v1.0.0, corrected to this case's 10 r²SCAN+rVV10 points, proposed the structures. From 6 unlike places it found 1 site and traced 2 paths between sites, and 2 exchanges with one surface atom, of which DFT followed the lowest if it came within about 0.6 eV of the hops. Every energy here is DFT's, but which sites a saddle joins, and the stability of each point in other directions, rest on that corrected potential. An exchange that DFT didn't follow can still end far below the adatom's lowest site.", "left_out": "The energies have no zero-point or thermal part, and no spin–orbit coupling. The cell is neutral, and the surface has no defects but those named."}, "known_errors": ["No measurement on a strained, capped, alloyed or partly covered metal was compared. Against 87 measured barriers on flat faces, mostly of metals, r²SCAN+rVV10's median error is 26% (0.08 eV), more often too high than too low, which misses our mark of 20%. Between cases that share an adatom or a substrate and differ by over 0.1 eV, it has the right order in 169 of 186 pairs, with a mean error of 47% of the mean difference. The measurements have errors too, and those of different laboratories sometimes differ severalfold. On the 67 that all three have, the median errors are 25% in r²SCAN+rVV10, 26% in PBEsol and 19% in RPBE.", "Against 26 measured adsorption energies of metal atoms, nearly all on metals, r²SCAN+rVV10's median error is 26% (0.53 eV; always guessing the measured median gives 15%), and it binds too strongly in 21. That misses our mark of 10%.", "A harder search from other starts, begun on another potential, was made for 24 random cases of this sort. It changed none of 31 barriers by over 0.03 eV, and 2 more had a value in only one of the searches. Rearranged structures are only met by chance, and it met one over 0.1 eV below the usual search's lowest in 1 of those cases. In one its lowest site was 1.6 eV (20%) higher.", "In 15 random cases on flat metals, two more layers with a finer k-mesh and more vacuum changed barriers by a mean of 0.01 eV (2% of their mean size) and at most 0.03 eV, and adsorption energies by a mean of 0.04 eV (1% or less of their mean size) and at most 0.14 eV. In 1 case the larger cell gave no barrier. In one more the two cells' lowest sites were unlike structures, 2.8 eV apart.", "In 11 random cases on flat metals, a wider cell changed barriers by a mean of 0.01 eV (3% of their mean size) and at most 0.07 eV, and adsorption energies by a mean of 0.04 eV (1% of their mean size) and at most 0.11 eV. In one more the two cells' lowest sites were unlike structures, 1.1 eV apart."], "meanings": "An adsorption energy is from the clean slab and the free atom, and is negative where the atom binds. A barrier for hopping is the highest saddle on the lowest route that was found from the adatom's lowest site to a copy of it, less that site's energy. A structure counts as rearranged, and not as a site, if an atom of the slab has left its place, or if the adatom lies over 2 Å below where it would touch the slab from above (by covalent radii).", "energies_eV": {"barrier for hopping, in the easiest direction": {"r²SCAN+rVV10": 0.411, "PBEsol": 0.411, "RPBE": 0.342}, "adsorption energy": {"r²SCAN+rVV10": -4.783, "PBEsol": -4.588, "RPBE": -3.692}}, "agreement_between_methods": ["The barrier for hopping spans 0.069 eV among these 3 methods, or 18% of their mean size.", "The adsorption energy spans 1.091 eV among these 3 methods, or 25% of their mean size.", "They agree on the sign of each energy that more than one of them gives."], "rates_per_second": {"about": "At 25, 100, 250 and 400 °C, for crossing one copy of that saddle from the site that its barrier counts from, by transition-state theory with no tunnelling or recrossing. Every method takes r²SCAN+rVV10's prefactors, which treat the adatom alone, on a held slab, as a quantum harmonic oscillator. The prefactors haven't been checked against measurements, and an error of 0.1 eV in a barrier changes a rate 49-fold at 25 °C and 5.6-fold at 400 °C.", "hopping, in the easiest direction": {"prefactor": "8.5e11, 8.5e11, 8.5e11, 8.5e11 (from vibrations of 0.8, 2.2 and 3.5 THz at the site, and 2.1 and 3.6 THz across the saddle)", "r²SCAN+rVV10": "9.6e4, 2.4e6, 9.3e7, 7.1e8", "PBEsol": "9.6e4, 2.4e6, 9.3e7, 7.1e8", "RPBE": "1.4e6, 2.0e7, 4.3e8, 2.3e9", "fastest_over_slowest": "15, 8.5, 4.6, 3.3"}}, "routes_in_r²SCAN+rVV10": {"barrier for hopping, in the easiest direction": "Routes of this height span the whole plane. On the corrected potential one of them has 1 move, of 2.8 Å, and advances by (2.8, 0.0) Å."}, "sites_and_saddles_in_r²SCAN+rVV10": {"lowest site": {"place": "a long bridge (the lattice's own site)", "nearest_neighbours_A": "2 Ta at 2.67, 2 Ta at 3.00", "height_over_the_clean_slab's_outermost_atom_A": 2.04, "most_displaced_atom_of_the_slab": "Ta, by 0.12 Å", "adatom's_Bader_charge_e": -0.72, "adatom's_Hirshfeld_moment_muB": 0.0, "change_in_the_work_function_eV": -0.23, "atoms_around_the_adatom_A": "Au 0.00 0.00 0.00; Ta -1.01 -1.42 -2.02; Ta 1.01 1.42 -2.02; Ta 1.84 -1.30 -1.99; Ta -1.84 1.30 -1.99; Ta 0.00 0.00 -4.29"}, "saddle of the hop": {"energy_over_the_lowest_site_eV": 0.411, "place": "a short bridge", "nearest_neighbours_A": "2 Ta at 2.63", "height_over_the_clean_slab's_outermost_atom_A": 2.13, "most_displaced_atom_of_the_slab": "Ta, by 0.10 Å", "adatom's_Bader_charge_e": -0.71, "adatom's_Hirshfeld_moment_muB": 0.0, "change_in_the_work_function_eV": -0.23, "adatom's_rough_share_of_the_motion_along_the_path": 0.96, "atoms_around_the_adatom_A": "Au 0.00 0.00 0.00; Ta -0.49 1.42 -2.15; Ta 0.49 -1.42 -2.15; Ta 2.33 1.31 -2.04; Ta -2.33 -1.31 -2.04; Ta 3.30 -1.34 -2.11; Ta -3.31 1.34 -2.11"}}, "clean_surface": {"work_function_eV": {"r²SCAN+rVV10": 5.06, "PBEsol": 4.91, "RPBE": 4.71}, "top_layer's_d_band_centre_from_the_Fermi_level_eV": {"r²SCAN+rVV10": {"Ta": 1.24}}}, "free_atom": {"moment_muB": {"r²SCAN+rVV10": 1.0, "PBEsol": 1.0, "RPBE": 1.0}}, "run_times": ["r²SCAN+rVV10 relaxation of a bulk metal in the DFT code (1 atoms): 12 s on 8 vCPUs (AMD EPYC).", "r²SCAN+rVV10 relaxation of a clean slab (64 atoms): 818 s on 16 vCPUs (AMD EPYC).", "search for sites and paths on the learned potential PET-MAD-S v1.6.0 (65 atoms): 187 s on 8 vCPUs (AMD EPYC).", "r²SCAN+rVV10 single points that steer the search in the DFT code, 2 runs (65 atoms): 262 to 689 s each on 16 vCPUs (AMD EPYC 9755, Intel Xeon).", "search for sites and paths on the learned potential PET-OMAD-S v1.0.0, corrected to the DFT points so far, 3 runs (65 atoms): 102 to 578 s each on 8 vCPUs (AMD EPYC).", "r²SCAN+rVV10 points that settle a minimum, and its search for lower states, in the DFT code (65 atoms): 1,271 s on 16 vCPUs (Intel Xeon).", "r²SCAN+rVV10 points that settle a saddle, and its search for lower states, in the DFT code (65 atoms): 1,690 s on 16 vCPUs (AMD EPYC).", "r²SCAN+rVV10 single point of a clean slab, with the search for lower states, in the DFT code (64 atoms): 825 s on 16 vCPUs (AMD EPYC).", "r²SCAN+rVV10 states of a free atom in the DFT code (1 atoms): 21 s on 8 vCPUs (AMD EPYC).", "r²SCAN+rVV10 single points for the adatom's vibrations in the DFT code, 2 runs (65 atoms): 421 to 427 s each on 16 vCPUs (AMD EPYC, Intel Xeon).", "PBEsol relaxation of a bulk metal in the DFT code (1 atoms): 8 s on 8 vCPUs (AMD EPYC).", "PBEsol relaxation of a clean slab, 2 runs (64 atoms): 75 to 944 s each on 16 vCPUs (AMD EPYC, AMD EPYC 9755).", "PBEsol single point of a clean slab, with the search for lower states, in the DFT code (64 atoms): 721 s on 16 vCPUs (Intel Xeon).", "PBEsol states of a free atom in the DFT code (1 atoms): 10 s on 8 vCPUs (AMD EPYC).", "PBEsol points that settle a minimum, and its search for lower states, in the DFT code (65 atoms): 415 s on 16 vCPUs (AMD EPYC).", "PBEsol points that settle a saddle, and its search for lower states, in the DFT code (65 atoms): 731 s on 16 vCPUs (Intel Xeon).", "RPBE relaxation of a bulk metal in the DFT code (1 atoms): 9 s on 8 vCPUs (AMD EPYC).", "RPBE relaxation of a clean slab, 2 runs (64 atoms): 109 to 583 s each on 16 vCPUs (AMD EPYC, Intel Xeon).", "RPBE single point of a clean slab, with the search for lower states, in the DFT code (64 atoms): 486 s on 16 vCPUs (AMD EPYC).", "RPBE states of a free atom in the DFT code (1 atoms): 9 s on 8 vCPUs (AMD EPYC).", "RPBE points that settle a minimum, and its search for lower states, in the DFT code (65 atoms): 508 s on 16 vCPUs (AMD EPYC).", "RPBE points that settle a saddle, and its search for lower states, in the DFT code (65 atoms): 622 s on 16 vCPUs (Intel Xeon)."]}